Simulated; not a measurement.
{"formula": "CoPd2Se2", "space_group": "Ibam", "property": "relaxed structure and formation energy", "method": {"name": "r²SCAN", "program": "dft", "known_error": "On magnetic metals in our tests, it missed measured formation enthalpies by 0.08 eV per atom and volumes by 2% on average. Its competing phases and elements may have used any of our builds. Put on one zero, their energies agreed within 0.13 meV per atom in nine of ten, but about one magnetic run in fifty ended in another state."}, "notes": ["A learned potential took the relaxation's first steps, and DFT finished it. No distortion of lower symmetry was looked for, except any that an order of spins or orbitals brings, so the crystal may be unstable against one.", "The hull is built from a list of measured and predicted phases of these elements, in the same method. Most of those were relaxed by a learned potential and then loosely by DFT, which in a few left the potential's cell as it was.", "In our tests the cohesive energies of 22 transition metals missed by 0.4 eV per atom on average, and a compound carries its elements' errors in proportion.", "The states at the Fermi level are averaged over about 0.1 eV.", "Our list of phases has no other structure of this formula, so none was compared.", "r²SCAN can give a metal moments that are too large, or that the real one lacks, and can choose the wrong order.", "r²SCAN puts the magnetic metals Cr, Fe and Co too low in energy beside many of their compounds, so this crystal's energy above the hull may be too high."], "caution": "Some of these results are doubtful; see the notes after them.", "values": {"formation_energy_eV_per_atom": -0.249, "energy_above_hull_meV_per_atom": 62, "cohesive_energy_eV_per_atom": 3.85, "band_gap_eV": 0.0, "states_at_fermi_level_per_eV_per_atom": 0.48, "unenhanced_sommerfeld_coefficient_mJ_per_K2_per_mol_of_atoms": 1.12, "density_g_per_cm3": 8.91, "volume_Å3_per_atom": 16.01, "magnetic_order": "antiferromagnetic", "kind_of_order_is_decided_in_this_method": true, "net_moment_μB_per_formula_unit": 0.0, "dimensions_of_bonding": 3, "is_polar": false, "nearest_neighbours_Å": {"Co–Se": 2.33, "Pd–Se": 2.49}, "neighbours": {"Co": "4 Se at 2.33 Å, 2 Co at 2.50 Å and 4 Pd at 2.87 Å [CoSe₄ tetrahedron, angles 100 to 115°]", "Pd": "5 Se at 2.49 to 2.88 Å, 3 Pd (1 at 2.82 and 2 at 2.90 Å) and 2 Co at 2.87 Å", "Se": "2 Co at 2.33 Å and 5 Pd at 2.49 to 2.88 Å"}, "lowest_mixture_of_other_formulas": [{"formula": "PdSe", "space_group": "P4_2/m", "share_of_atoms": 0.8, "formation_energy_eV_per_atom": -0.389, "structure_is_from": "the Materials Project"}, {"formula": "Co", "share_of_atoms": 0.2}], "energy_above_that_mixture_meV_per_atom": 62}, "structure": {"cell": {"a": 6.036, "b": 10.611, "c": 5}, "sites": [["Co", "4a", 0, 0, 0.25], ["Pd", "8j", 0.122, 0.3868, 0], ["Se", "8j", 0.2122, 0.141, 0]], "relaxed_in": "r²SCAN", "before_relaxation": {"source": "a calculated one from the Materials Project", "space_group": "Ibam", "cell": {"a": 6.031, "b": 10.649, "c": 4.995}, "sites": [["Co", "4a", 0, 0, 0.25], ["Pd", "8j", 0.1207, 0.387, 0], ["Se", "8j", 0.2122, 0.1423, 0]]}}, "notes_on_the_results": {"notes": ["Through its 4 Se, Co shares edges with 2 Co and 4 Pd, and corners with 12 Pd. Through its 5 Se, Pd shares edges with 2 Co and 7 Pd, and corners with 6 Co and 6 Pd (Pd–Se–Pd 109 to 171°).", "The formation energy is relative to ferromagnetic fcc Co (lower in r²SCAN than its usual form), fcc Pd (ferromagnetic in r²SCAN, unlike the real metal; the moments lower that metal by about 10 meV per Pd atom) and trigonal Se.", "The relaxed crystal is itself among the listed phases, one from the Materials Project, and the Materials Project or the COD lists a sample in its space group.", "A non-collinear magnetic order, of which none was calculated, is likely to be lower.", "In its magnetic order, a distortion shifts atoms by up to 0.01 Å, which is averaged out in the structure that is given."]}, "run_times": {"relaxation_and_ground_state": ["r²SCAN single point, 7 runs (10 atoms): from 14 s (72 k-points, spin-polarised) to 42 s (300 k-points, spin-polarised, light settings) on 4 vCPUs (AMD EPYC), summing to 3.0 min.", "r²SCAN single point, 16 runs (spin-polarised): from 12 s (10 atoms, 384 k-points, light settings) to 69 s (20 atoms, 300 k-points) on 16 vCPUs (AMD EPYC), summing to 8.7 min.", "r²SCAN relaxation, 4 runs: from 16 s (10 atoms, 240 k-points, 8 steps) to 60 s (20 atoms, 128 k-points, spin-polarised, 6 steps) on 16 vCPUs (AMD EPYC), summing to 2.6 min.", "r²SCAN single point with band energies, 2 runs (20 atoms, 300 k-points, bands at 197 k-points, spin-polarised): 95 s to 1.9 min each on 16 vCPUs (AMD EPYC).", "Together these used 4.2 vCPU-hours."]}}